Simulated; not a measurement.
{"formula": "Ce2RhSi3", "space_group": "P6/mmm", "property": "Bader charges", "method": {"name": "r²SCAN, with Bader's analysis of the density", "program": "our DFT code", "known_error": "In our tests on over 100 crystals, our DFT code's and VASP's mean charges of an element differed by 0.01 e in the median, and by about 0.3 e at most, in perchlorates, where our DFT code's match a calculation with all the electrons."}, "notes": ["Sites are numbered by element in the order of the structure's list, and are given only where an element's atoms differ by 0.05 e or more.", "A Bader charge is not an oxidation state: in a salt it's usually smaller, and in an alloy it also counts how the atoms share the space.", "Our own script averages the atoms' charges, and gives any maximum of the density on a bond between two like atoms of a non-metal or metalloid to those atoms.", "The remaining notes are on the crystal's structure and ground state.", "A measured crystal that otherwise matches it is reported with a distortion to a lower symmetry, which the calculated one lacks.", "r²SCAN leaves the 4f electron of trivalent Ce at the Fermi level, which can make an insulator a metal. A partly filled 4f shell has several states in r²SCAN, and a calculation can end in one that is up to 0.1 eV per atom above the lowest.", "r²SCAN can give a metal moments that are too large, or that the real one lacks, and can choose the wrong order."], "caution": "Some of these results are doubtful; see the notes after them.", "structure": {"cell": {"a": 8.216, "c": 4.209}, "sites": [["Ce", "1a", 0, 0, 0], ["Ce", "3f", 0.5, 0, 0], ["Rh", "2d", "1/3", "2/3", 0.5], ["Si", "6m", 0.166, 0.332, 0.5]], "relaxed_in": "r²SCAN", "starting_structure": "a measured one from the Crystallography Open Database"}, "values": {"mean_charges_e": null}, "ground_state": {"method": "r²SCAN", "program": "our DFT code", "energy_above_hull_meV_per_atom": 0, "magnetic_order": "ferromagnetic", "kind_of_order_is_decided_in_this_method": false}, "notes_on_the_results": {"notes": ["A run for this analysis departs from the ground state's: a moment differs by 1.45 μB. So one of the two isn't converged, or they are in different states. For that reason its figures, which follow, don't count as the crystal's values.", "Bader charges, in e, as each element's mean: Ce +1.51, Rh −1.28 and Si −0.58.", "Where an element's atoms differ, their charges by site are: Ce1 +1.41 and Ce2 +1.54.", "The atoms' regions have mean volumes, in Å³, of: Ce 20.5, Rh 22.9 and Si 19.7.", "The remaining notes are on the crystal's structure and ground state.", "The crystal's relaxation began in space group P-62c with 24 atoms in the primitive cell, and ended within 0.03 Å of the higher symmetry of space group P6/mmm.", "The magnetic order is undecided, since the lowest states are too close to rank with confidence.", "A distortion to a lower symmetry shifts atoms by up to 0.03 Å, which is averaged out in the structure that is given."]}, "run_times": {"this_property": ["Our DFT code, r²SCAN single point with Bader charges (24 atoms, 6×6×6 k-mesh, spin-polarised): 20 min on 16 vCPUs (AMD EPYC)."]}}